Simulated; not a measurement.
{"formula": "FrK2TaTe4", "space_group": "I-42m", "property": "refractive index and optical absorption", "method": {"name": "r²SCAN+rVV10 by independent particles, moved to HSE06's gap, without excitons, local fields, phonons or spin–orbit coupling", "program": "dft", "known_error": "In our tests on 54 crystals with direct gaps over 1.2 eV, it missed the refractive index measured below the gap by 3% on average, while Abbe numbers were about a quarter too high, and absorption near the edge was often only half the measured."}, "notes": ["If p, d or f levels of Te form a band edge, spin–orbit coupling mixes them, which can brighten a weak or forbidden transition, though not one that parity forbids, and can shrink the spread between polarisations.", "The onsets share the error of HSE06's gap. In our tests on 150 semiconductors to which it gave 1 to 4 eV, HSE06 missed the measured gap by 0.3 eV on average, and was up to about 1 eV too narrow in ionic ones.", "Coordinates of k are in the reciprocal axes of the conventional cell.", "The remaining notes are on the crystal's structure and ground state.", "Nearly all the compounds of Fr from which the hull is built are copies of like elements' compounds, so a missing competing phase is likelier than usual.", "The gap in r²SCAN+rVV10 is typically 20 to 30% too narrow, by our tests."], "caution": "Some of these results are doubtful; see the notes after them.", "values": {"refractive_index_at_long_wavelengths": 2.34, "electronic_permittivity": 5.48, "refractive_index_at_589_nm": 2.82, "birefringence_at_long_wavelengths": 0.018, "birefringence_at_589_nm": 0.001, "abbe_number": null, "onset_of_direct_absorption_at_1_per_μm_eV": 1.95, "onset_above_band_gap_eV": 0.05, "onset_of_direct_absorption_at_10_per_μm_eV": 2.45, "direct_absorption_at_589_nm_per_μm": 2.5, "efficiency_of_an_ideal_solar_cell_0.5_μm_thick_by_direct_absorption_percent": 22.9}, "structure": {"cell": {"a": 8.48, "c": 9.287}, "sites": [["Fr", "2a", 0, 0, 0], ["K", "4c", 0, 0.5, 0], ["Ta", "2b", 0, 0, 0.5], ["Te", "8i", 0.1791, 0.1791, 0.3378]], "relaxed_in": "r²SCAN+rVV10", "starting_structure": "a guess, made by putting other elements into another crystal's structure, with its cell estimated from like compounds, by learned potentials and a fit to DFT's volumes"}, "ground_state": {"method": "r²SCAN+rVV10", "program": "dft", "energy_above_hull_meV_per_atom": 15, "magnetic_order": "none"}, "notes_on_the_results": {"notes": ["Every transition is moved up by 0.43 eV, which makes the least direct gap 1.91 eV, as in HSE06. That is also its band gap.", "The transition across r²SCAN+rVV10's least direct gap, at the zone-boundary point k = (0, 0, 1), is weak: its Kane energy 2|p|²/m is 0.88 eV, as a mean over polarisations (0.00 across c and 2.6 along c). The first transition at that point whose mean Kane energy is 1 eV or more lies 0.25 eV higher.", "Some polarisation reaches 1 per μm at 1.91 eV, and at 2.12 eV all of them do, a spread of 0.22 eV. By axis, it is first reached at 2.12 eV across c and 1.91 eV along c.", "Up to 9 eV, the mean ε₂, smoothed by 0.1 eV, has 5 peaks, of which the lowest in energy and the most prominent are 4.8 at 3.0 eV, 8.0 at 3.6 eV, 6.0 at 4.3 eV and 8.2 at 6.2 eV.", "Light of 589 nm lies above the direct gap, so the index there is the real part of a complex one, which we haven't tested and which can change fast with the wavelength. The mean index rises by 0.2456 from 656 to 486 nm, for an Abbe number of 7.4, which doesn't count, since the crystal absorbs at or near those wavelengths.", "Sunlight (AM1.5G) offers 16.8 mA/cm² above the band gap of 1.91 eV, of which a film 500 nm thick on a mirror, with no reflection at its front, absorbs 15.5. With only the radiative loss of a perfect absorber with that gap, a film's efficiency would be 22.9%.", "Spin–orbit coupling, which is left out, narrows the least direct gap by 0.12 eV, and may move the onsets by as much."]}, "run_times": {"this_property": ["HSE06 single point with band energies (8 atoms, 75 k-points, bands at 3 k-points): 30 s on 32 vCPUs (AMD EPYC).", "r²SCAN+rVV10 single point with independent-particle optics, 2 runs (8 atoms, 75 k-points): 32 s (1 k-point for the optics, 20 empty bands) and 4.0 min (61 empty bands, k·p interpolation between the k-points) on 4 vCPUs (AMD EPYC).", "Together these used 34 vCPU-minutes."]}}